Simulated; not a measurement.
{"series": "The ions of Co(O)X2, in the gas", "what_changes": "the ligand X", "about": "These values are gathered from the members' own records, and the series may have further members that aren't given here. A pair of members is compared in the methods that have both. The methods disagree on it if two put it in opposite orders, each by more than any stated margin, and it's otherwise too close to tell if one is within that margin. Signs are counted likewise. A percentage is null where the mean size is within the margin. Agreement between methods doesn't show that they're right.", "quantities": [{"quantity": "the vertical ionisation energy, in eV", "methods_and_checks": ["Single points in PySCF, in a triple-zeta basis with diffuse functions (quadruple zeta for CCSD(T)), on ωB97X-D3(BJ) structures, with a shared spin–orbit shift and, unless the value is vertical, zero-point energy. A member may never have been made. The check that follows covers only the members that are marked as within it. On 24 measured vertical ionisation energies of transition metals' compounds (d⁰ and d¹⁰ halides and oxides, metallocenes and two carbonyls), ωB97M-V is off by a mean of 0.22 eV (2.3%), which passes the limit of 5% that was set beforehand, as do its trends."], "members": [{"member": "Co(O)H2 (X = H)", "note": "In the reference determinant of CCSD(T), Co(O)H2⁺ at the neutral's structure is a mixture of spins (⟨S²⟩ is 2.45, against 2.00 for a pure triplet), which makes CCSD(T) and B2GP-PLYP-D3(BJ) less sure. In the reference determinant of CCSD(T), Co(O)H2 is a mixture of spins (⟨S²⟩ is 1.33, against 0.75 for a pure doublet), which makes CCSD(T) and B2GP-PLYP-D3(BJ) less sure. Its own record has more doubts.", "ωB97M-V": 9.8, "PBE0-D3(BJ)": 9.65, "r²SCAN-D4": 9.51, "B2GP-PLYP-D3(BJ)": 9.51, "CCSD(T)": 9.57}, {"member": "CoOF2 (X = F)", "note": "The double hybrid lies 0.84 eV outside the other functionals' range for this value. Either side may be wrong, as where one determinant describes a species badly.", "ωB97M-V": 12.53, "PBE0-D3(BJ)": 12.31, "r²SCAN-D4": 11.98, "B2GP-PLYP-D3(BJ)": 13.37, "CCSD(T)": 12.47}, {"member": "CoOCl2 (X = Cl)", "note": "In the reference determinant of B2GP-PLYP-D3(BJ), CoOCl2⁺ at the neutral's structure is a mixture of spins (⟨S²⟩ is 6.60, against 6.00 for a pure quintet), which makes B2GP-PLYP-D3(BJ) less sure.", "ωB97M-V": 11.61, "PBE0-D3(BJ)": 11.33, "r²SCAN-D4": 11.2, "B2GP-PLYP-D3(BJ)": 11.67, "CCSD(T)": 11.6}, {"member": "CoOBr2 (X = Br)", "note": "In ωB97M-V, CoOBr2⁺ at the neutral's structure is a mixture of spins (⟨S²⟩ is 3.40, against 2.00 for a pure triplet), and no energy is corrected for that.", "PBE0-D3(BJ)": 10.63, "r²SCAN-D4": 10.26, "B2GP-PLYP-D3(BJ)": 10.96, "CCSD(T)": 10.93}, {"member": "CoOI2 (X = I)", "note": "The methods disagree on the spin of CoOI2: the quartet is lower in PBE0-D3(BJ) and r²SCAN-D4, by up to 0.56 eV. The relaxed CoOI2 is taken as the sextet in every method. The double hybrid lies 0.90 eV outside the other functionals' range for this value. Either side may be wrong, as where one determinant describes a species badly. Its own record has more doubts.", "ωB97M-V": 9.1, "PBE0-D3(BJ)": 9.02, "r²SCAN-D4": 8.79, "B2GP-PLYP-D3(BJ)": 10.0, "CCSD(T)": 8.81}, {"member": "CoO(OH)2 (X = OH, hydroxo)", "note": "The double hybrid lies 0.68 eV outside the other functionals' range for this value. Either side may be wrong, as where one determinant describes a species badly. In the reference determinant of B2GP-PLYP-D3(BJ), CoO(OH)2⁺ at the neutral's structure is a mixture of spins (⟨S²⟩ is 6.64, against 6.00 for a pure quintet), which makes B2GP-PLYP-D3(BJ) less sure. Its own record has more doubts.", "ωB97M-V": 10.7, "PBE0-D3(BJ)": 10.44, "r²SCAN-D4": 10.15, "B2GP-PLYP-D3(BJ)": 11.38, "CCSD(T)": 10.76}]}, {"quantity": "the adiabatic ionisation energy, in eV", "methods_and_checks": ["Single points in PySCF, in a triple-zeta basis with diffuse functions (quadruple zeta for CCSD(T)), on ωB97X-D3(BJ) structures, with a shared spin–orbit shift and, unless the value is vertical, zero-point energy. A member may never have been made. Each ion has the lowest form that any start reached. Other isomers weren't searched for, and may lie lower. The check that follows covers only the members that are marked as within it. On 23 measured adiabatic ionisation energies of transition metals' compounds (small oxides, carbonyls, Cp compounds and three monofluorides), ωB97M-V is off by a mean of 0.22 eV (2.9%), which passes the limit of 5% that was set beforehand, as do its trends."], "members": [{"member": "Co(O)H2 (X = H)", "note": "Co(O)H2⁺ has 2 stretched or broken Co–H bonds (2.71 Å) and 2 new O–H contacts at a bonding distance (0.96 Å). So this value isn't comparable with an intact ion's. ωB97M-V is 0.80 eV from CCSD(T) for this value, so the main value is unsure. CCSD(T) is unsure, since its triples move it by 1.05 eV for this value. Its own record has more doubts.", "ωB97M-V": 4.05, "PBE0-D3(BJ)": 4.3, "r²SCAN-D4": 5.62, "B2GP-PLYP-D3(BJ)": 3.13, "CCSD(T)": 4.85}, {"member": "CoOF2 (X = F)", "note": "ωB97M-V is 0.55 eV from CCSD(T) for this value, so the main value is unsure. CCSD(T) is unsure, since its triples move it by 0.84 eV for this value. Its own record has more doubts.", "ωB97M-V": 11.74, "PBE0-D3(BJ)": 11.76, "r²SCAN-D4": 12.5, "B2GP-PLYP-D3(BJ)": 12.88, "CCSD(T)": 12.28}, {"member": "CoOCl2 (X = Cl)", "note": "CoOCl2⁺ has 1 new Cl–Cl contact at a bonding distance (2.00 Å). So this value isn't comparable with an intact ion's. ωB97M-V is 0.39 eV from CCSD(T) for this value, so the main value is unsure. In r²SCAN-D4 the adiabatic ionisation energy is above the vertical one, by up to 0.13 eV in electronic energy, which a method's own lowest structures and states couldn't give. These are single points on ωB97X-D3(BJ)'s, so at least one of the two values is poor there.", "ωB97M-V": 10.38, "PBE0-D3(BJ)": 10.57, "r²SCAN-D4": 11.3, "B2GP-PLYP-D3(BJ)": 9.79, "CCSD(T)": 10.77}, {"member": "CoOBr2 (X = Br)", "note": "CoOBr2⁺ has 1 new O–Br contact at a bonding distance (1.70 Å). So this value isn't comparable with an intact ion's. ωB97M-V is 0.76 eV from CCSD(T) for this value, so the main value is unsure. CCSD(T) is unsure, since its triples move it by 0.90 eV for this value.", "ωB97M-V": 9.05, "PBE0-D3(BJ)": 9.23, "r²SCAN-D4": 9.99, "B2GP-PLYP-D3(BJ)": 8.87, "CCSD(T)": 9.81}, {"member": "CoOI2 (X = I)", "note": "CoOI2⁺ has 1 new O–I contact at a bonding distance (1.92 Å). So this value isn't comparable with an intact ion's. The methods disagree on the spin of CoOI2: the quartet is lower in PBE0-D3(BJ) and r²SCAN-D4, by up to 0.56 eV. The relaxed CoOI2 is taken as the sextet in every method. In PBE0-D3(BJ) and r²SCAN-D4, CoOI2 slid away from the electronic state that it started in.", "ωB97M-V": 8.2, "PBE0-D3(BJ)": 8.38, "r²SCAN-D4": 8.84, "B2GP-PLYP-D3(BJ)": 8.68, "CCSD(T)": 8.49}, {"member": "CoO(OH)2 (X = OH, hydroxo)", "note": "CoO(OH)2⁺ has 1 stretched or broken Co–O bond (2.80 Å) and 1 new O–O contact at a bonding distance (1.30 Å). So this value isn't comparable with an intact ion's. ωB97M-V is 0.93 eV from CCSD(T) for this value, so the main value is unsure. CCSD(T) is unsure, since its triples move it by 1.00 eV for this value. Its own record has more doubts.", "ωB97M-V": 9.42, "PBE0-D3(BJ)": 9.6, "B2GP-PLYP-D3(BJ)": 9.33, "CCSD(T)": 10.35}]}, {"quantity": "the adiabatic electron affinity, in eV", "methods_and_checks": ["Single points in PySCF, in a triple-zeta basis with diffuse functions (quadruple zeta for CCSD(T)), on ωB97X-D3(BJ) structures, with a shared spin–orbit shift and, unless the value is vertical, zero-point energy. A member may never have been made. Each ion has the lowest form that any start reached. Other isomers weren't searched for, and may lie lower. The check that follows covers only the members that are marked as within it. On 36 measured adiabatic electron affinities of transition metals' compounds (mostly oxides and carbonyls, with only two halides), ωB97M-V is off by a mean of 0.20 eV (9.8%), which passes the limit of 12% that was set beforehand, as do its trends."], "members": [{"member": "Co(O)H2 (X = H)", "note": "The methods disagree on the spin of Co(O)H2⁻: the quintet is lower in PBE0-D3(BJ) and B2GP-PLYP-D3(BJ), by up to 0.80 eV. The relaxed Co(O)H2⁻ is taken as the triplet in every method. In B2GP-PLYP-D3(BJ) the vertical affinity is above the adiabatic one, by up to 0.67 eV in electronic energy, which a method's own lowest structures and states couldn't give. These are single points on ωB97X-D3(BJ)'s, so at least one of the two values is poor there. Its own record has more doubts.", "ωB97M-V": 2.64, "PBE0-D3(BJ)": 2.59, "r²SCAN-D4": 2.34, "CCSD(T)": 2.38}, {"member": "CoOF2 (X = F)", "ωB97M-V": 4.44, "PBE0-D3(BJ)": 4.2, "r²SCAN-D4": 3.65, "B2GP-PLYP-D3(BJ)": 3.59, "CCSD(T)": 4.16}, {"member": "CoOCl2 (X = Cl)", "note": "The double hybrid lies 0.66 eV outside the other functionals' range for this value. Either side may be wrong, as where one determinant describes a species badly.", "ωB97M-V": 4.72, "PBE0-D3(BJ)": 4.44, "r²SCAN-D4": 3.93, "B2GP-PLYP-D3(BJ)": 5.38, "CCSD(T)": 4.47}, {"member": "CoOBr2 (X = Br)", "note": "The double hybrid lies 0.65 eV outside the other functionals' range for this value. Either side may be wrong, as where one determinant describes a species badly.", "ωB97M-V": 4.74, "PBE0-D3(BJ)": 4.44, "r²SCAN-D4": 3.92, "B2GP-PLYP-D3(BJ)": 5.39, "CCSD(T)": 4.49}, {"member": "CoOI2 (X = I)", "note": "The methods disagree on the spin of CoOI2: the quartet is lower in PBE0-D3(BJ) and r²SCAN-D4, by up to 0.56 eV. The relaxed CoOI2 is taken as the sextet in every method. In r²SCAN-D4 the adiabatic affinity is above the vertical detachment energy, by up to 0.25 eV in electronic energy, which a method's own lowest structures and states couldn't give. These are single points on ωB97X-D3(BJ)'s, so at least one of the two values is poor there. Its own record has more doubts.", "ωB97M-V": 4.62, "PBE0-D3(BJ)": 4.43, "r²SCAN-D4": 4.46, "B2GP-PLYP-D3(BJ)": 4.55, "CCSD(T)": 4.75}, {"member": "CoO(OH)2 (X = OH, hydroxo)", "ωB97M-V": 3.34, "PBE0-D3(BJ)": 3.07, "r²SCAN-D4": 2.54, "B2GP-PLYP-D3(BJ)": 3.43, "CCSD(T)": 3.11}]}, {"quantity": "the peak of the total cross section for ionisation by electrons, in Å²", "methods_and_checks": ["The binary-encounter-Bethe (BEB) model, on PySCF's Hartree–Fock orbitals with its threshold moved to DFT's ionisation energy, or on G₀W₀'s levels from ωB97X-D3(BJ). Both have core potentials beyond Ne. On 1 measured peak cross section of a transition metal's compound, BEB on Hartree–Fock's levels is off by 0.30 Å² (2.0%), but that is too few to judge."], "members": [{"member": "Co(O)H2 (X = H)", "note": "Hartree–Fock's electronic state is only partly like DFT's, so the sum on its levels is rougher than usual. In the reference determinant of CCSD(T), Co(O)H2 is a mixture of spins (⟨S²⟩ is 1.33, against 0.75 for a pure doublet), which makes CCSD(T) and B2GP-PLYP-D3(BJ) less sure. Its own record has more doubts.", "BEB on Hartree–Fock's levels": 5.05, "BEB on G₀W₀'s levels": 6.07}, {"member": "CoOF2 (X = F)", "BEB on Hartree–Fock's levels": 5.69, "BEB on G₀W₀'s levels": 7.01}, {"member": "CoOCl2 (X = Cl)", "BEB on Hartree–Fock's levels": 9.4, "BEB on G₀W₀'s levels": 10.7}, {"member": "CoOBr2 (X = Br)", "BEB on Hartree–Fock's levels": 11.2, "BEB on G₀W₀'s levels": 12.4}, {"member": "CoOI2 (X = I)", "note": "The methods disagree on the spin of CoOI2: the quartet is lower in PBE0-D3(BJ) and r²SCAN-D4, by up to 0.56 eV. The relaxed CoOI2 is taken as the sextet in every method. In PBE0-D3(BJ) and r²SCAN-D4, CoOI2 slid away from the electronic state that it started in.", "BEB on Hartree–Fock's levels": 13.4, "BEB on G₀W₀'s levels": 14.6}, {"member": "CoO(OH)2 (X = OH, hydroxo)", "BEB on Hartree–Fock's levels": 7.41, "BEB on G₀W₀'s levels": 8.94}], "agreement": {"BEB on G₀W₀'s levels against BEB on Hartree–Fock's levels": {"on_each_member's_sign": {"agree": 6, "disagree": 0}, "on_each_pair's_order": {"agree": 15, "disagree": 0}, "mean_difference": 1.26, "mean_absolute_difference_as_percent_of_the_mean_size": 14.5, "mean_absolute_difference_in_changes_between_members_as_percent_of_their_mean_size": 5.0}}}, {"quantity": "the mean static electronic polarisability, in Å³", "methods_and_checks": ["ωB97M-V without its VV10 term, in PySCF, with all electrons in x2c-TZVPPall and diffuse functions. The polarisability is the electronic part alone, from the dipole in small static fields. The check that follows covers only the members that are marked as within it. On 16 measured polarisabilities (of hydrides, halides, three metallocenes and OsO4), ωB97M-V is off by a mean of 0.31 Å³ (3.6%), which passes the limit of 6% that was set beforehand, as do its trends."], "members": [{"member": "Co(O)H2 (X = H)", "note": "In the reference determinant of CCSD(T), Co(O)H2 is a mixture of spins (⟨S²⟩ is 1.33, against 0.75 for a pure doublet), which makes CCSD(T) and B2GP-PLYP-D3(BJ) less sure. One start of Co(O)H2 rearranged or fell apart, and ended 0.9 eV lower in the search's def2-SVP. The values are for the intact form.", "ωB97M-V": 5.34}, {"member": "CoOF2 (X = F)", "ωB97M-V": 4.86}, {"member": "CoOCl2 (X = Cl)", "ωB97M-V": 9.97}, {"member": "CoOBr2 (X = Br)", "ωB97M-V": 12.9}, {"member": "CoOI2 (X = I)", "note": "The methods disagree on the spin of CoOI2: the quartet is lower in PBE0-D3(BJ) and r²SCAN-D4, by up to 0.56 eV. The relaxed CoOI2 is taken as the sextet in every method. In PBE0-D3(BJ) and r²SCAN-D4, CoOI2 slid away from the electronic state that it started in.", "ωB97M-V": 17.8}, {"member": "CoO(OH)2 (X = OH, hydroxo)", "ωB97M-V": 6.72}]}]}